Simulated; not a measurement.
{"formula": "RbSn2Br5", "space_group": "I4/mcm", "property": "large polarons", "method": {"name": "r²SCAN+rVV10, by Fröhlich's model and Feynman's solution of it, from the band masses, the Born charges and the vibrations at Γ, with the response to a field in r²SCAN", "program": "dft", "known_error": "In our tests on six simple semiconductors and halides, the electrons' coupling lay within 20% of the value that follows from measurements in five (listed by Devreese, arXiv:cond-mat/0004497) and was half of it in CuCl (whose measured phonon we took from memory), and holes, edges of d or f bands and compounds of Pb, Bi or Po weren't tested."}, "notes": ["Spin–orbit coupling is left out. Where an edge is made of the levels of Sn or Br, other than s levels, it can change that carrier's mass severalfold, and the other values change with the mass.", "Masses are in electron masses, at the polar phonons' energy from each band edge, and α is the Fröhlich coupling. The model leaves out short-range forces, which can trap a carrier whatever its α.", "Here k is in the reciprocal vectors of the cell that is given.", "The remaining notes are on the crystal's structure and ground state.", "The gap of a halide in r²SCAN+rVV10 is typically 25 to 35% too narrow, by our tests."], "caution": "Some of these results are doubtful; see the notes after them.", "values": {"electron_frohlich_coupling": null, "electron_polaron_binding_meV": null, "electron_polaron_mass_m_e": null, "hole_frohlich_coupling": null, "hole_polaron_binding_meV": null, "hole_polaron_mass_m_e": null, "mean_longitudinal_polar_phonon_meV": null}, "structure": {"cell": {"a": 8.355, "c": 14.604}, "sites": [["Rb", "4a", 0, 0, 0.25], ["Sn", "8h", 0.1777, 0.6777, 0], ["Br", "4c", 0, 0, 0], ["Br", "16l", 0.1605, 0.6605, 0.364]], "relaxed_in": "r²SCAN+rVV10", "starting_structure": "a calculated one from the Materials Project"}, "ground_state": {"method": "r²SCAN+rVV10", "program": "dft", "energy_above_hull_meV_per_atom": 0, "magnetic_order": "none"}, "notes_on_the_results": {"notes": ["A vibration at Γ is too near zero to tell whether the crystal would distort. It lies at 13i cm⁻¹, and its kinetic energy is 65% Sn and 32% Br.", "ε∞ is 4.65. What follows is for the undistorted crystal, and leaves out any vibration that stays imaginary with the long wave's own field. By the others, 1/ε∞ − 1/ε₀, as a mean over directions, is 0.224. The longitudinal polar modes that screen most lie between 6 and 23 meV. One mean stands for them only roughly. Of all this, only ε∞ counts as a value.", "Electrons, at the zone-boundary point k = (0, 0, 1): the conductivity mass is 0.41, and α uses ⟨√m⟩² = 0.54. Summed over the polar modes, α is 6.75, and with a mean phonon of 10 meV the length √(ħ/2mω) is 26.1 Å. The polaron is bound by 80.7 meV, and its mass is 18. With the band's anisotropy, the coupling is taken to add to the polaron's mass as α = 8.47 would in a round band. By direction and band, the masses run from about 0.26 to 5.9 or more, so one mass stands for them only roughly. The polaron's binding and mass are unsure, since so strongly coupled a carrier may well trap itself and hop, which a large polaron's model doesn't describe. At 0.43 Å⁻¹ from this edge the band is still within 0.03 eV of it, where even the heaviest fitted mass would put it 0.12 eV away. So the band is flatter along that way than the model takes it to be, or has another valley there, and these carriers' values are rough. None of these numbers for the electrons counts as a value, since the crystal may distort.", "Holes, at a point near k = (0.3, 0.3, 1): the conductivity mass is 1.5, and α uses ⟨√m⟩² = 1.5. Summed over the polar modes, α is 9.45, and with a mean phonon of 12 meV the length √(ħ/2mω) is 14.4 Å. The polaron is bound by 153 meV, and its mass is 120. The polaron's binding and mass are unsure, since so strongly coupled a carrier may well trap itself and hop, which a large polaron's model doesn't describe. None of these numbers for the holes counts as a value, since the crystal may distort."]}, "run_times": {"this_property": ["r²SCAN+rVV10 finite-difference Γ-point phonons with their ground state (16 atoms, 32 k-points): 50 s on 16 vCPUs (AMD EPYC).", "r²SCAN DFPT permittivity and Born charges with their ground state (16 atoms, 32 k-points, further k-points of its own for the field's response): 12 s on 16 vCPUs (AMD EPYC).", "r²SCAN+rVV10 single point with band energies, 2 runs (16 atoms, 16 k-points): 11 s (bands at 49 k-points) and 17 s (bands at 91 k-points) on 16 vCPUs (AMD EPYC).", "Together these used 24 vCPU-minutes."]}}